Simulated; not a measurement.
{"formula": "Mn5As", "space_group": "Cmmm", "property": "plasma frequency and Fermi velocity", "method": {"name": "r²SCAN", "program": "The DFT code and BoltzTraP2 26.3.1", "known_error": "In our tests on 28 metals, its plasma frequencies missed the measured ones by 13% in the median and were mostly too high, most of all in the magnets Fe and FeSn, at 1.7 and 2.6 times the measured."}, "notes": ["BoltzTraP2 interpolated the bands from 375 irreducible k-points. The sums over the Fermi surface are at 300 K, without spin–orbit coupling. The plasma frequency is Drude's, unscreened. All electrons are taken to have one mean free path λ, which isn't calculated. Correlations that make electrons heavier are left out.", "These are the figures of the magnetic order that is given, and can change much with that order.", "The remaining notes are on the crystal's structure and ground state.", "A non-collinear magnetic order, of which none was calculated, may be lower.", "r²SCAN can give a metal moments that are too large, or that the real one lacks, and can choose the wrong order.", "r²SCAN's large moments on Mn made several metals' volumes over 5% too large in our tests."], "caution": "The crystal's structure or ground state is in some doubt; see the notes after the results.", "values": {"plasma_frequency_eV": 3.36, "rms_fermi_velocity_1e5_m_per_s": 3.36, "resistivity_times_mean_free_path_1e-16_ohm_m2": 15.5, "lowest_plasma_frequency_eV": 2.26, "highest_plasma_frequency_eV": 3.83, "resistivity_times_mean_free_path_along_best_axis_1e-16_ohm_m2": 12.3, "resistivity_times_mean_free_path_along_worst_axis_1e-16_ohm_m2": 31.5, "spin_polarisation_of_current_percent": -6}, "structure": {"cell": {"a": 3.931, "b": 11.192, "c": 3.921}, "sites": [["Mn", "2a", 0, 0, 0], ["Mn", "4i", 0, 0.3331, 0], ["Mn", "4j", 0, 0.1681, 0.5], ["As", "2c", 0.5, 0, 0.5]], "relaxed_in": "r²SCAN", "starting_structure": "a calculated one from the Alexandria database"}, "ground_state": {"method": "r²SCAN", "program": "dft", "energy_above_hull_meV_per_atom": 80, "magnetic_order": "ferrimagnetic", "kind_of_order_is_decided_in_this_method": false}, "notes_on_the_results": {"notes": ["The plasma frequency is 3.83 eV along a, 3.76 along c and 2.26 along b, with a root mean square of 3.36.", "The resistivity times λ is 12.3 × 10⁻¹⁶ Ω m² along c, 12.3 along a and 31.5 along b, with a harmonic mean of 15.5.", "The mean plasma frequency is 2.31 eV for the majority spin and 2.45 eV for the minority spin, which add in squares. In these sums the two spins have 0.25 and 0.30 states per eV and atom, with root-mean-square velocities of 3.43 and 3.31 × 10⁵ m/s. With one relaxation time, the current's spin polarisation is 6%, in favour of the minority spin.", "The remaining notes are on the crystal's structure and ground state.", "The magnetic order is undecided, since most of the net moment is that of Mn spins, alone or in chains or layers, on which the other spins' couplings largely cancel, and no order was obtained that differs only in that these alternate.", "In its magnetic order, a distortion shifts atoms by up to 0.07 Å, which is averaged out in the structure that is given."]}, "run_times": {"this_property": ["r²SCAN single point with band energies, 3 runs (6 atoms, 972 k-points, spin-polarised): from 33 s (bands at 156 k-points) to 41 s (bands at 375 k-points) on 16 vCPUs (Intel Xeon), summing to 1.8 min.", "BoltzTraP2, band interpolation and Boltzmann transport, 2 runs (6 atoms, 11 bands): 5 s (156 irreducible k-points) and 5 s (375 irreducible k-points) on 4 vCPUs.", "Together these used 30 vCPU-minutes."]}}